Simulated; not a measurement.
{"formula": "Rb2TeBr6", "space_group": "Fm-3m", "property": "relaxed structure and ground state", "method": {"name": "optB86b-vdW", "program": "VASP 6.6.1", "in_general": "The crystal is relaxed with density functional theory in VASP, a plane-wave PAW code, using optB86b-vdW, a nonlocal van der Waals functional, with spin. DFT starts from a learned potential's guess (PET-MAD or PET-OMat) where that lies near the starting structure, and from the starting structure too where the guess goes far. A few collinear magnetic orders are tried wherever a moment survives, and the relaxation keeps the starting symmetry unless such an order lowers it. All this is at 0 K, for perfectly ordered crystals, without zero-point energy, spin–orbit coupling or a Hubbard U. VASP gives the energies, forces and stresses, and our own optimiser moves the atoms and the cell, with the stress corrected for the finite cutoff."}, "structure": {"cell": {"a": 10.725}, "sites": [["Rb", "8c", 0.25, 0.25, 0.25], ["Te", "4a", 0, 0, 0], ["Br", "24e", 0.2539, 0, 0]], "relaxed_in": "optB86b-vdW", "starting_structure": "a calculated one from the Materials Project", "before_relaxation": {"space_group": "Fm-3m", "cell": {"a": 11.128}, "sites": [["Rb", "8c", 0.25, 0.25, 0.25], ["Te", "4a", 0, 0, 0], ["Br", "24e", 0.2457, 0, 0]]}}, "values": {"volume_Å3_per_atom": 34.27, "density_g_per_cm3": 4.19, "formation_energy_eV_per_atom": -1.089, "band_gap_eV": 1.79, "least_direct_gap_eV": 2.1, "magnetic_order": "none"}, "notes_on_the_results": {"notes": ["Relaxed Rb₂TeBr₆: space group Fm-3m, 9 atoms in the primitive cell, 34.27 Å³ per atom, 4.19 g/cm³", "Neighbours: Rb has 12 Br at 3.79 Å [RbBr₁₂ cuboctahedron]. Te has 6 Br at 2.72 Å [TeBr₆ octahedron]. Br has 1 Te at 2.72 Å and 4 Rb at 3.79 Å.", "Formation energy: −1.089 eV per atom, from bcc Rb (space group Im-3m), trigonal Te (space group P3_121) and solid Br₂ (space group Cmce).", "Magnetism: no moments survive from a start with parallel spins.", "Band gap (optB86b-vdW): 1.79 eV, indirect, from W to L. The least direct gap is 2.10 eV, at L."]}, "run_times": {"this_calculation": ["The learned potential PET-MAD, first guess at the structure, which DFT may not use (9 atoms): 13 s on 4 vCPUs (AMD EPYC).", "VASP, optB86b-vdW single point, 2 runs (9 atoms): 41 s (4×4×4 k-mesh) and 80 s (16 k-points, spin-polarised, light settings) on 16 vCPUs (AMD EPYC).", "The learned potential PET-OMat, finite-difference Hessian to precondition DFT's relaxation (9 atoms): 8 s on 4 vCPUs (AMD EPYC).", "VASP, optB86b-vdW relaxation (9 atoms, 16 k-points, 4 steps): 2.1 min on 16 vCPUs (AMD EPYC).", "VASP, optB86b-vdW single point with band energies (9 atoms, 3×3×3 k-mesh, bands at 33 k-points): 78 s on 16 vCPUs (Intel Xeon).", "Together these used 88 vCPU-minutes."]}}